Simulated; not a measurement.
{"formula": "La3Y2Co2", "space_group": "C2/m", "property": "altermagnetism and spin splitting", "method": {"name": "r²SCAN", "program": "dft", "known_error": "Its classing of a given order agreed with a second analysis for all 137 antiferromagnets in our tests, so it is as sure as the calculated order and structure."}, "notes": ["The remaining notes are on the crystal's structure and ground state.", "r²SCAN puts the magnetic metals Cr, Fe and Co too low in energy beside many of their compounds, so one that has been made can seem unstable, most of all where that element is among its competing phases."], "caution": "The crystal's structure or ground state is in some doubt; see the notes after the results.", "values": {"is_altermagnet": false, "largest_spin_moment_within_a_sphere_μB": 1.36}, "structure": {"cell": {"a": 12.532, "b": 3.76, "c": 9.398, "beta": 117.16}, "sites": [["La", "2a", 0, 0, 0], ["La", "4i", 0.1125, 0, 0.4317], ["Y", "4i", 0.3258, 0, 0.1829], ["Co", "4i", 0.3169, 0, 0.7528]], "relaxed_in": "r²SCAN", "starting_structure": "a calculated one from the Alexandria database"}, "ground_state": {"method": "r²SCAN", "program": "dft", "energy_above_hull_meV_per_atom": 83, "magnetic_order": "antiferromagnetic"}, "notes_on_the_results": {"notes": ["In the calculated order, spins are parallel out to 3.76 Å, and opposed in all of the Co–Co pairs at 4.65 Å and in all at 4.81 Å. The real crystal's pattern can be another.", "It isn't an altermagnet, since an inversion takes one spin's atoms to the other's, which makes the two spins' bands the same at every k-point. None of the orders that were searched is one.", "The remaining notes are on the crystal's structure and ground state.", "Only some starts reach its moments, and DFT often gives such a metal moments that the real one lacks, so this one's may not be real."]}}